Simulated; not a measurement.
{"formula": "C11H14N2O4", "space_group": "P2_1", "property": "electric field gradients and quadrupole couplings", "method": {"name": "r²SCAN+rVV10", "program": "dft", "known_error": "In our tests on 74 crystals, 83 quadrupole couplings of various elements lay typically 10% from the measured ones, and within 25% four times in five, though small ones can be far off."}, "notes": ["The gradients are for atoms at rest. Vzz is the tensor's principal value of largest size. A coupling is the size of eQVzz/h, for the isotope's tabulated quadrupole moment Q (Stone, IAEA, INDC(NDS)-0833, 2021). A site's number counts its element's sites in the structure's order.", "Our tests had no ²H, and no ¹⁴N in a molecule. Where water or a CH₃, NH₃ or NH₄ group turns, a measured coupling is an average, and can be far smaller.", "The remaining notes are on the crystal's structure and ground state.", "In a crystal of molecules, the gap in r²SCAN+rVV10 was typically 35 to 45% narrower than by G₀W₀ in our tests."], "caution": "Some of these results are doubtful; see the notes after them.", "structure": {"cell": {"a": 3.999, "b": 15.918, "c": 8.391, "beta": 96.76}, "sites": [["C", "2a", -0.0134, 0, 0.301], ["C", "2a", 0.0131, 0.148, 0.364], ["C", "2a", 0.0633, 0.928, 0.2018], ["C", "2a", 0.0814, 0.0809, 0.2668], ["C", "2a", 0.1653, 0.6364, 0.499], ["C", "2a", 0.1767, 0.4863, 0.5617], ["C", "2a", 0.1992, 0.6631, 0.1133], ["C", "2a", 0.2492, 0.5519, 0.4659], ["C", "2a", 0.2825, 0.8855, 0.9625], ["C", "2a", 0.4135, 0.9295, 0.8239], ["C", "2a", 0.4262, 0.6879, 0.2645], ["H", "2a", 0.0094, 0.7112, 0.0813], ["H", "2a", 0.0726, 0.6031, 0.1276], ["H", "2a", 0.0573, 0.8483, 0.9253], ["H", "2a", 0.1648, 0.7572, 0.4276], ["H", "2a", 0.2165, 0.0934, 0.1653], ["H", "2a", 0.2437, 0.4227, 0.5316], ["H", "2a", 0.2168, 0.9684, 0.7596], ["H", "2a", 0.378, 0.5394, 0.3624], ["H", "2a", 0.3509, 0.6567, 0.0138], ["H", "2a", 0.373, 0.4694, 0.1321], ["H", "2a", 0.3746, 0.1415, 0.7084], ["H", "2a", 0.4711, 0.8448, 0.0279], ["H", "2a", 0.4508, 0.2477, 0.7538], ["H", "2a", 0.4959, 0.8835, 0.7406], ["O", "2a", 0.0111, 0.8549, 0.2347], ["O", "2a", 0.0655, 0.2913, 0.3987], ["O", "2a", 0.1965, 0.9515, 0.0699], ["O", "2a", 0.3109, 0.2332, 0.2101], ["N", "2a", 0.1358, 0.2284, 0.3216], ["N", "2a", 0.2512, 0.699, 0.4056]], "relaxed_in": "r²SCAN+rVV10", "starting_structure": "a measured one from the Crystallography Open Database"}, "values": {"sites": {"C1": {"Vzz_1e21_V_per_m2": 1.33, "asymmetry": 0.9}, "C2": {"Vzz_1e21_V_per_m2": 2.79, "asymmetry": 0.38}, "C3": {"Vzz_1e21_V_per_m2": -3.33, "asymmetry": 0.93}, "C4": {"Vzz_1e21_V_per_m2": 3.73, "asymmetry": 0.27}, "C5": {"Vzz_1e21_V_per_m2": 2.77, "asymmetry": 0.76}, "C6": {"Vzz_1e21_V_per_m2": 3.96, "asymmetry": 0.12}, "C7": {"Vzz_1e21_V_per_m2": 0.76, "asymmetry": 0.6}, "C8": {"Vzz_1e21_V_per_m2": 1.78, "asymmetry": 0.71}, "C9": {"Vzz_1e21_V_per_m2": 5.07, "asymmetry": 0.1}, "C10": {"Vzz_1e21_V_per_m2": 0.77, "asymmetry": 0.66}, "C11": {"Vzz_1e21_V_per_m2": 3.21, "asymmetry": 0.32}, "H1": {"Vzz_1e21_V_per_m2": 2.8, "asymmetry": 0.01, "isotope": "2H", "quadrupole_coupling_size_MHz": 0.193, "highest_NQR_line_MHz": 0.145}, "H2": {"Vzz_1e21_V_per_m2": 2.79, "asymmetry": 0.03, "isotope": "2H", "quadrupole_coupling_size_MHz": 0.193, "highest_NQR_line_MHz": 0.146}, "H3": {"Vzz_1e21_V_per_m2": 2.66, "asymmetry": 0.09, "isotope": "2H", "quadrupole_coupling_size_MHz": 0.183, "highest_NQR_line_MHz": 0.142}, "H4": {"Vzz_1e21_V_per_m2": 3.33, "asymmetry": 0.16, "isotope": "2H", "quadrupole_coupling_size_MHz": 0.23, "highest_NQR_line_MHz": 0.182}, "H5": {"Vzz_1e21_V_per_m2": 2.88, "asymmetry": 0.02, "isotope": "2H", "quadrupole_coupling_size_MHz": 0.199, "highest_NQR_line_MHz": 0.15}, "H6": {"Vzz_1e21_V_per_m2": 2.78, "asymmetry": 0.03, "isotope": "2H", "quadrupole_coupling_size_MHz": 0.192, "highest_NQR_line_MHz": 0.146}, "H7": {"Vzz_1e21_V_per_m2": 2.79, "asymmetry": 0.04, "isotope": "2H", "quadrupole_coupling_size_MHz": 0.193, "highest_NQR_line_MHz": 0.147}, "H8": {"Vzz_1e21_V_per_m2": 2.94, "asymmetry": 0.09, "isotope": "2H", "quadrupole_coupling_size_MHz": 0.203, "highest_NQR_line_MHz": 0.157}, "H9": {"Vzz_1e21_V_per_m2": 2.78, "asymmetry": 0.03, "isotope": "2H", "quadrupole_coupling_size_MHz": 0.192, "highest_NQR_line_MHz": 0.145}, "H10": {"Vzz_1e21_V_per_m2": 2.78, "asymmetry": 0.04, "isotope": "2H", "quadrupole_coupling_size_MHz": 0.192, "highest_NQR_line_MHz": 0.146}, "H11": {"Vzz_1e21_V_per_m2": 2.73, "asymmetry": 0.06, "isotope": "2H", "quadrupole_coupling_size_MHz": 0.189, "highest_NQR_line_MHz": 0.144}, "H12": {"Vzz_1e21_V_per_m2": 2.68, "asymmetry": 0.07, "isotope": "2H", "quadrupole_coupling_size_MHz": 0.185, "highest_NQR_line_MHz": 0.142}, "H13": {"Vzz_1e21_V_per_m2": 2.67, "asymmetry": 0.08, "isotope": "2H", "quadrupole_coupling_size_MHz": 0.185, "highest_NQR_line_MHz": 0.142}, "H14": {"Vzz_1e21_V_per_m2": 2.77, "asymmetry": 0.03, "isotope": "2H", "quadrupole_coupling_size_MHz": 0.191, "highest_NQR_line_MHz": 0.145}, "O1": {"Vzz_1e21_V_per_m2": -14.7, "asymmetry": 0.1, "isotope": "17O", "quadrupole_coupling_size_MHz": 9.11, "highest_NQR_line_MHz": 2.73}, "O2": {"Vzz_1e21_V_per_m2": -21.4, "asymmetry": 0.83, "isotope": "17O", "quadrupole_coupling_size_MHz": 13.2, "highest_NQR_line_MHz": 3.6}, "O3": {"Vzz_1e21_V_per_m2": 15.2, "asymmetry": 0.36, "isotope": "17O", "quadrupole_coupling_size_MHz": 9.44, "highest_NQR_line_MHz": 2.76}, "O4": {"Vzz_1e21_V_per_m2": -21.4, "asymmetry": 0.82, "isotope": "17O", "quadrupole_coupling_size_MHz": 13.2, "highest_NQR_line_MHz": 3.61}, "N1": {"Vzz_1e21_V_per_m2": -1.99, "asymmetry": 0.62, "Vzz_axis": "at 60° to its shortest bond (to O)", "isotope": "14N", "quadrupole_coupling_size_MHz": 0.983, "highest_NQR_line_MHz": 0.889}, "N2": {"Vzz_1e21_V_per_m2": -6.76, "asymmetry": 0.53, "Vzz_axis": "at 88° to the line to its nearest atom, an H", "isotope": "14N", "quadrupole_coupling_size_MHz": 3.34, "highest_NQR_line_MHz": 2.95}}}, "ground_state": {"method": "r²SCAN+rVV10", "program": "dft", "energy_above_hull_meV_per_atom": 268, "magnetic_order": "none"}, "notes_on_the_results": {"notes": ["By Löwdin's projections, N1's p orbital along the axis of Vzz holds 1.12 electrons, and the two across it 1.07 each on average; N2's p orbital along the axis of Vzz holds 1.57 electrons, and the two across it 1.24 each on average. These counts move charge from anions to cations, so they compare only between sites with like neighbours, and to about 0.03 electron. In our tests such counts followed large changes of a gradient, but not always those of about 10%.", "Where the asymmetry is near 1, Vzz's sign and axis say little.", "The remaining notes are on the crystal's structure and ground state.", "Its volume ends 8% smaller than in the measured structure from which it began. The calculation leaves out thermal and zero-point expansion."]}, "run_times": {"this_property": ["r²SCAN+rVV10 single point with electric field gradients (62 atoms, 80 k-points): 21 s on 16 vCPUs (AMD EPYC).", "r²SCAN+rVV10 single point (62 atoms, 80 k-points): 49 s on 16 vCPUs (Intel Xeon).", "Together these used 19 vCPU-minutes."]}}